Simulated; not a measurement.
{"material": "amorphous SiO₂/largely crystalline HfO₂ with an oxide layer of 75% Y and 25% Ta", "family": "dipole layers between amorphous silica and largely crystalline hafnia", "design": {"dopant": "Y", "codopant": "Ta", "share": 25}, "added_cations_1e14_per_cm2": {"Ta": 1.81, "Y": 5.44}, "method": "Learned potentials made this structure. NEP89 quenched the two films, and PET-MAD relaxed them, and then, with every mass set to 25 u, melted the middle of the stack at 5000 K, held it at 3200 K for 4.5 ps, cooled it to 1400 K in 9 ps and then to 100 K, and relaxed it. r²SCAN at 500 eV (PAW, Γ point, dipole correction) then relaxed it for up to 12 steps, towards 0.12 eV/Å. Atoms tagged 0 stayed where the potentials put them, and those tagged 2 moved as one body. The undoped stacks' and crystalline oxides' values were calculated beforehand in the DFT code, with the same PAW files. A threshold shift is the vacuum step of a blank, which is the same stack with a layer of HfO₂, less this stack's.", "check_against_measurements": "This method missed its check: for six elements, differences between mean shifts were 0.32 V off, where 0.25 was allowed and predicting no change gives 0.44. That supports a large change's direction, and not its size. The other quantities are unchecked. Measured with Y alone, in other stacks: −0.14 V for 0.1 nm of its oxide, and −0.22 V for 0.7 nm (Zheng et al., IEEE Transactions on Electron Devices, 2022).", "limits": "There is no silicon channel, gate metal or fixed charge, and the layer was put at the interface by hand. The potentials have no explicit long-range electrostatics. PET-MAD's energies favour large dipoles more than r²SCAN's do, so it probably exaggerates differences between layers. The slab's free faces can set its gap. The melt's height is fixed by an assumed volume for each oxide, which the added thickness mostly repeats.", "note": "This is one small glass. Its step scatters from glass to glass by 0.6 to 1.2 V, depending on the layer, so only the mean of many is a prediction. A state's shares are as the DFT code divides it among the atoms, and another division would give other shares.", "zero_of_the_shifts": "The blank only adds HfO₂ to HfO₂, which should shift nothing, yet its vacuum step lies 0.26 ± 0.05 V from that of the stack with no layer, for an unknown cause. So the zero of these shifts is unsure by about that much, and those from the blank were mostly more negative than the measured ones. This layer's mean shift is negative from the blank and positive from the stack with no layer, so the calculation doesn't show which way it moves a threshold.", "threshold_shift_of_all_cells_V": {"mean": -0.205, "standard_error": 0.072, "cells": 128, "mean_from_the_stack_with_no_layer": 0.06}, "r2SCAN": {"vacuum_step_hafnia_less_silica_eV": -2.294, "slab_gap_eV": 3.497, "highest_filled_state_shares": {"O": 0.95, "Si": 0.04, "Hf": 0.0, "Ta": 0.0, "Y": 0.01}, "lowest_empty_state_shares": {"O": 0.39, "Si": 0.0, "Hf": 0.61, "Ta": 0.0, "Y": 0.0}, "threshold_shift_V": 0.866, "largest_force_left_eV_per_angstrom": 0.108, "dopants": {"Ta": {"effective_coordination_number": 4.14, "oxygen_bond_angstrom": 1.891, "share_of_its_oxygens_on_Si": 0.56, "share_of_its_oxygens_on_Hf": 0.22}, "Y": {"effective_coordination_number": 5.03, "oxygen_bond_angstrom": 2.249, "share_of_its_oxygens_on_Si": 0.5, "share_of_its_oxygens_on_Hf": 0.5}}, "Si_O_Si_bridges": 39, "oxygens_on_one_Si": 18, "O_O_bonds": 0}, "structure_from_the_learned_potentials": {"cell_angstrom": [10.5, 10.5, 29.0], "elements": "O Si Si Si O O O Si O O O Si Si O Si O Si Si Si O Si O O Si O O O Si Si O O O O O Si O O Si O O Si O O O O Si O O Si O O O O Si O Si O O O Si Si O O Si O O O O O O O O O O O O O O O Hf O O O Hf O O O Hf O O Hf O Hf O O O O Hf O O O Hf O O Hf O O Hf Hf Hf O O O Hf O Hf O O O O O Hf Hf Hf Hf O O O Hf Hf O O Hf O O O Hf Hf Hf O Hf O O O Ta Y O O Y O O O Y O Y O O O Y O O Y Ta O O O", "tags": "0011110000011011100100011010011000111010011111001101010011111000110111101221211111121212122121112112222112212112212122121212211112221222112122211111111111111111111111", "positions_angstrom": [[3.377, 3.662, 5.693], [4.443, 4.417, 6.677], [7.252, 6.683, 8.787], [8.083, 1.865, 12.507], [5.673, 9.585, 13.485], [6.948, 5.538, 17.608], [4.053, 10.207, 8.142], [3.452, 9.07, 7.139], [10.32, 10.194, 5.507], [0.429, 7.787, 6.79], [9.6, 4.135, 7.005], [5.336, 9.37, 15.118], [4.782, 0.269, 9.447], [0.727, 4.237, 5.049], [3.29, 6.302, 12.526], [4.244, 1.763, 9.376], [0.788, 6.824, 11.012], [1.226, 7.245, 8.138], [0.24, 4.218, 8.123], [2.009, 3.715, 15.16], [5.361, 7.169, 6.621], [0.87, 9.965, 7.962], [9.397, 2.346, 5.016], [6.85, 8.93, 12.604], [0.78, 1.251, 9.826], [4.699, 8.564, 6.235], [6.391, 4.756, 12.64], [9.644, 3.925, 5.418], [10.428, 0.563, 8.637], [0.159, 8.074, 12.042], [9.064, 10.434, 9.283], [4.219, 6.012, 6.554], [7.773, 5.666, 7.649], [6.551, 6.678, 5.629], [0.88, 2.774, 10.439], [3.628, 5.125, 13.675], [10.289, 3.573, 9.514], [0.819, 9.331, 6.462], [4.391, 6.038, 11.345], [2.749, 7.837, 7.977], [1.814, 3.294, 5.896], [8.302, 7.711, 9.325], [0.664, 2.815, 12.01], [6.128, 8.138, 15.726], [4.624, 3.458, 11.152], [2.946, 5.049, 15.263], [6.019, 4.172, 6.284], [0.948, 5.666, 8.235], [7.717, 0.283, 10.09], [6.407, 0.354, 9.181], [9.992, 1.498, 7.383], [8.279, 8.733, 13.33], [1.41, 1.772, 5.486], [3.846, 3.254, 9.666], [2.364, 9.515, 6.011], [7.235, 5.285, 6.139], [3.306, 7.808, 12.98], [2.308, 3.452, 10.07], [1.044, 7.732, 9.698], [7.828, 4.716, 13.571], [5.95, 5.942, 11.542], [4.112, 3.984, 8.202], [5.928, 7.349, 8.149], [10.37, 1.303, 5.802], [6.833, 5.798, 10.198], [8.078, 1.668, 10.903], [1.483, 3.366, 7.494], [5.738, 0.306, 15.808], [1.905, 5.984, 11.782], [6.419, 7.403, 12.167], [10.08, 5.853, 10.766], [8.346, 4.826, 5.023], [8.578, 3.272, 13.201], [3.367, 5.375, 22.167], [10.366, 0.124, 22.164], [6.745, 2.587, 17.545], [6.866, 7.902, 21.976], [5.006, 6.504, 20.36], [5.022, 1.494, 20.319], [10.408, 0.052, 16.566], [8.99, 9.158, 19.95], [10.475, 0.949, 18.311], [2.041, 9.284, 19.842], [10.367, 3.901, 23.552], [9.035, 1.413, 15.857], [8.615, 2.607, 23.924], [7.35, 4.711, 15.111], [1.616, 1.237, 22.446], [3.346, 7.358, 17.942], [5.116, 7.859, 23.932], [3.367, 3.899, 23.549], [5.728, 4.026, 19.632], [5.118, 1.236, 22.446], [1.854, 1.453, 20.315], [8.515, 9.554, 16.905], [8.569, 1.474, 20.404], [3.365, 2.648, 21.963], [2.507, 8.294, 16.495], [6.885, 0.357, 18.762], [1.62, 5.047, 23.983], [3.366, 0.121, 22.16], [8.617, 6.493, 22.463], [1.616, 2.607, 23.917], [9.135, 0.784, 13.144], [3.461, 7.779, 19.842], [8.617, 10.304, 23.98], [10.367, 5.377, 22.171], [6.729, 5.802, 19.563], [10.366, 9.156, 23.559], [7.418, 0.75, 16.8], [6.899, 7.765, 18.786], [5.117, 2.606, 23.918], [10.359, 2.652, 21.965], [10.26, 5.345, 19.684], [5.117, 5.046, 23.982], [0.226, 8.399, 19.411], [10.358, 7.904, 21.977], [8.614, 7.86, 23.938], [0.09, 9.106, 14.925], [6.865, 2.65, 21.964], [5.165, 3.0, 14.921], [8.616, 1.24, 22.449], [6.811, 2.284, 19.67], [5.119, 6.488, 22.46], [6.868, 3.899, 23.551], [4.136, 4.851, 16.389], [3.548, 2.124, 18.163], [9.971, 6.764, 18.351], [3.378, 0.33, 19.311], [3.367, 9.155, 23.555], [6.869, 5.375, 22.168], [1.618, 10.302, 23.977], [10.424, 2.233, 19.758], [5.116, 10.302, 23.978], [1.614, 7.86, 23.93], [8.618, 5.048, 23.984], [6.004, 4.153, 16.444], [7.03, 9.274, 19.996], [6.867, 9.154, 23.558], [4.763, 9.33, 19.876], [1.617, 6.49, 22.46], [6.868, 0.122, 22.164], [3.364, 7.9, 21.975], [0.8, 8.848, 17.468], [10.183, 9.548, 13.22], [3.433, 1.438, 16.062], [7.353, 9.673, 11.257], [8.699, 5.949, 13.221], [0.503, 2.39, 14.031], [9.08, 3.756, 19.297], [4.401, 10.052, 10.82], [6.473, 1.824, 12.848], [8.649, 7.17, 11.39], [8.516, 6.154, 20.44], [7.868, 7.457, 16.817], [1.369, 1.005, 15.555], [1.215, 3.924, 19.566], [3.204, 10.151, 17.461], [3.324, 9.9, 12.624], [1.439, 6.715, 20.261], [3.652, 1.606, 13.281], [3.406, 3.433, 19.847], [4.917, 2.886, 13.008], [1.186, 0.059, 12.851], [3.7, 9.414, 15.082], [2.291, 6.519, 15.524]]}, "structure_after_r2SCAN": {"cell_angstrom": [10.5, 10.5, 29.0], "elements": "O Si Si Si O O O Si O O O Si Si O Si O Si Si Si O Si O O Si O O O Si Si O O O O O Si O O Si O O Si O O O O Si O O Si O O O O Si O Si O O O Si Si O O Si O O O O O O O O O O O O O O O Hf O O O Hf O O O Hf O O Hf O Hf O O O O Hf O O O Hf O O Hf O O Hf Hf Hf O O O Hf O Hf O O O O O Hf Hf Hf Hf O O O Hf Hf O O Hf O O O Hf Hf Hf O Hf O O O Ta Y O O Y O O O Y O Y O O O Y O O Y Ta O O O", "tags": "0011110000011011100100011010011000111010011111001101010011111000110111101221211111121212122121112112222112212112212122121212211112221222112122211111111111111111111111", "positions_angstrom": [[3.377, 3.662, 5.693], [4.443, 4.417, 6.677], [7.274, 6.725, 8.757], [8.024, 2.1, 12.369], [5.581, 9.948, 13.296], [6.805, 6.28, 17.155], [4.053, 10.207, 8.142], [3.452, 9.07, 7.139], [10.32, 10.194, 5.507], [0.429, 7.787, 6.79], [9.6, 4.135, 7.005], [5.136, 9.868, 14.907], [4.827, 0.308, 9.39], [0.727, 4.237, 5.049], [3.164, 6.672, 12.415], [4.178, 1.764, 9.531], [0.645, 6.945, 11.004], [1.226, 7.245, 8.138], [0.24, 4.218, 8.123], [1.815, 4.311, 15.05], [5.361, 7.169, 6.621], [0.87, 9.965, 7.962], [9.397, 2.346, 5.016], [6.783, 9.166, 12.567], [0.779, 1.307, 9.798], [4.699, 8.564, 6.235], [6.252, 5.04, 12.587], [9.644, 3.925, 5.418], [10.428, 0.563, 8.637], [-0.014, 8.202, 11.986], [9.069, 10.493, 9.317], [4.219, 6.012, 6.554], [7.773, 5.666, 7.649], [6.551, 6.678, 5.629], [0.843, 2.818, 10.444], [3.549, 5.712, 13.686], [10.259, 3.621, 9.522], [0.819, 9.331, 6.462], [4.26, 6.321, 11.25], [2.749, 7.837, 7.977], [1.814, 3.294, 5.896], [8.313, 7.774, 9.271], [0.573, 2.907, 12.006], [5.92, 8.656, 15.546], [4.643, 3.711, 11.048], [2.728, 5.66, 15.16], [6.019, 4.172, 6.284], [0.948, 5.666, 8.235], [7.696, 0.416, 10.021], [6.425, 0.476, 9.055], [9.992, 1.498, 7.383], [8.167, 8.948, 13.385], [1.41, 1.772, 5.486], [3.812, 3.301, 9.657], [2.364, 9.515, 6.011], [7.235, 5.285, 6.139], [3.096, 8.203, 12.726], [2.286, 3.487, 10.106], [0.978, 7.776, 9.666], [7.687, 4.95, 13.484], [5.813, 6.207, 11.47], [4.112, 3.984, 8.202], [5.928, 7.349, 8.149], [10.37, 1.303, 5.802], [6.77, 5.958, 10.201], [7.94, 1.857, 10.778], [1.483, 3.366, 7.494], [5.503, 0.846, 15.513], [1.779, 6.148, 11.798], [6.307, 7.638, 12.142], [9.944, 5.952, 10.804], [8.346, 4.826, 5.023], [8.479, 3.581, 12.928], [3.134, 6.183, 21.736], [10.133, 0.932, 21.733], [6.571, 3.215, 17.211], [6.632, 8.711, 21.546], [4.784, 7.267, 19.92], [4.793, 2.254, 19.9], [10.203, 0.758, 16.203], [8.727, 9.943, 19.58], [10.29, 1.76, 17.873], [1.794, 10.055, 19.506], [10.134, 4.709, 23.122], [8.85, 2.183, 15.508], [8.382, 3.416, 23.493], [7.196, 4.762, 14.978], [1.383, 2.046, 22.016], [3.029, 8.107, 17.541], [4.882, 8.668, 23.501], [3.134, 4.708, 23.118], [5.516, 4.778, 19.013], [4.885, 2.045, 22.016], [1.625, 2.252, 19.889], [8.329, 10.28, 16.424], [8.362, 2.276, 19.978], [3.132, 3.457, 21.532], [2.109, 8.946, 16.062], [6.711, 1.062, 18.356], [1.387, 5.856, 23.552], [3.133, 0.93, 21.73], [8.383, 7.301, 22.033], [1.382, 3.415, 23.486], [9.044, 1.003, 12.998], [3.214, 8.527, 19.406], [8.384, 11.112, 23.55], [10.134, 6.185, 21.74], [6.52, 6.58, 19.103], [10.132, 9.965, 23.128], [7.204, 1.443, 16.376], [6.728, 8.494, 18.363], [4.883, 3.414, 23.488], [10.126, 3.461, 21.535], [10.039, 6.117, 19.242], [4.884, 5.855, 23.551], [-0.021, 9.174, 19.106], [10.124, 8.712, 21.547], [8.381, 8.669, 23.508], [0.251, 9.568, 14.734], [6.632, 3.459, 21.533], [4.855, 3.558, 14.768], [8.383, 2.048, 22.018], [6.58, 2.989, 19.257], [4.886, 7.297, 22.029], [6.635, 4.708, 23.121], [3.851, 5.481, 16.342], [3.341, 2.827, 17.74], [9.713, 7.533, 17.934], [3.105, 1.07, 18.878], [3.133, 9.964, 23.125], [6.635, 6.184, 21.738], [1.384, 11.111, 23.547], [10.202, 3.033, 19.32], [4.882, 11.11, 23.548], [1.381, 8.669, 23.5], [8.385, 5.857, 23.554], [5.738, 4.784, 16.31], [6.766, 9.987, 19.581], [6.634, 9.963, 23.127], [4.514, 10.082, 19.397], [1.384, 7.298, 22.03], [6.634, 0.93, 21.733], [3.131, 8.708, 21.544], [0.506, 9.619, 17.215], [10.152, 9.834, 13.012], [3.148, 2.103, 15.64], [7.397, 9.816, 11.207], [8.63, 6.171, 13.301], [0.123, 3.285, 14.0], [8.88, 4.545, 18.828], [4.585, 10.008, 10.733], [6.453, 2.09, 12.875], [8.524, 7.334, 11.373], [8.292, 6.914, 20.02], [7.832, 8.144, 16.391], [1.071, 1.669, 15.062], [1.004, 4.708, 19.119], [2.813, 10.885, 17.049], [3.271, 10.24, 12.352], [1.204, 7.486, 19.859], [3.62, 1.903, 13.138], [3.168, 4.191, 19.346], [4.905, 3.164, 12.898], [1.106, 0.107, 12.318], [3.507, 9.869, 14.786], [1.938, 7.071, 15.31]]}, "run_times": ["melt and quench of 2 cells with the learned potential PET-MAD, 64 runs (166 atoms): 3,038 to 5,411 s each on 4 vCPUs (AMD EPYC).", "r²SCAN relaxation, 128 runs (166 atoms): 117 to 782 s each on 16 vCPUs (AMD EPYC, Intel Xeon).", "HSE06 single point, 4 runs (166 atoms): 373 to 841 s each on 16 vCPUs (AMD EPYC, Intel Xeon)."]}